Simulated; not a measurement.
{"material": "amorphous SiO₂/largely crystalline HfO₂ with an oxide layer of 50% Mg and 50% Zr", "family": "dipole layers between amorphous silica and largely crystalline hafnia", "design": {"dopant": "Zr", "codopant": "Mg", "share": 50}, "added_cations_1e14_per_cm2": {"Mg": 3.63, "Zr": 3.63}, "method": "Learned potentials made this structure. NEP89 quenched the two films, and PET-MAD relaxed them, and then, with every mass set to 25 u, melted the middle of the stack at 5000 K, held it at 3200 K for 4.5 ps, cooled it to 1400 K in 9 ps and then to 100 K, and relaxed it. r²SCAN at 500 eV (PAW, Γ point, dipole correction) then relaxed it for up to 12 steps, towards 0.12 eV/Å. Atoms tagged 0 stayed where the potentials put them, and those tagged 2 moved as one body. The undoped stacks' and crystalline oxides' values were calculated beforehand in the DFT code, with the same PAW files. A threshold shift is the vacuum step of a blank, which is the same stack with a layer of HfO₂, less this stack's.", "check_against_measurements": "This method missed its check: for six elements, differences between mean shifts were 0.32 V off, where 0.25 was allowed and predicting no change gives 0.44. That supports a large change's direction, and not its size. The other quantities are unchecked. No measured shift was compared for Zr.", "limits": "There is no silicon channel, gate metal or fixed charge, and the layer was put at the interface by hand. The potentials have no explicit long-range electrostatics. PET-MAD's energies favour large dipoles more than r²SCAN's do, so it probably exaggerates differences between layers. The slab's free faces can set its gap. The melt's height is fixed by an assumed volume for each oxide, which the added thickness mostly repeats.", "note": "This is one small glass. Its step scatters from glass to glass by 0.6 to 1.2 V, depending on the layer, so only the mean of many is a prediction. A state's shares are as the DFT code divides it among the atoms, and another division would give other shares.", "zero_of_the_shifts": "The blank only adds HfO₂ to HfO₂, which should shift nothing, yet its vacuum step lies 0.26 ± 0.05 V from that of the stack with no layer, for an unknown cause. So the zero of these shifts is unsure by about that much, and those from the blank were mostly more negative than the measured ones. This layer's mean shift is negative from the blank and positive from the stack with no layer, so the calculation doesn't show which way it moves a threshold.", "threshold_shift_of_all_cells_V": {"mean": -0.186, "standard_error": 0.068, "cells": 127, "mean_from_the_stack_with_no_layer": 0.075}, "r2SCAN": {"vacuum_step_hafnia_less_silica_eV": -1.493, "slab_gap_eV": 4.274, "highest_filled_state_shares": {"O": 0.95, "Si": 0.04, "Hf": 0.0, "Zr": 0.0, "Mg": 0.01}, "lowest_empty_state_shares": {"O": 0.36, "Si": 0.01, "Hf": 0.15, "Zr": 0.47, "Mg": 0.01}, "threshold_shift_V": 0.11, "largest_force_left_eV_per_angstrom": 0.098, "dopants": {"Mg": {"effective_coordination_number": 3.89, "oxygen_bond_angstrom": 1.993, "share_of_its_oxygens_on_Si": 0.25, "share_of_its_oxygens_on_Hf": 0.69}, "Zr": {"effective_coordination_number": 4.57, "oxygen_bond_angstrom": 2.059, "share_of_its_oxygens_on_Si": 0.35, "share_of_its_oxygens_on_Hf": 0.53}}, "Si_O_Si_bridges": 43, "oxygens_on_one_Si": 10, "O_O_bonds": 0}, "structure_from_the_learned_potentials": {"cell_angstrom": [10.5, 10.5, 29.0], "elements": "O O O O O O O O Si O Si O O O Si O Si O O Si O Si O O Si Si Si O O O Si O O O Si O Si O O O Si O O O O O O O O Si Si Si Si O Si O O O O Si O O Si O Si O Si O O O Si Si Hf O O Hf Hf O O O O Hf O O O O O Hf O Hf O O O O Hf O O Hf O Hf O Hf O O O O O O Hf O O O O Hf Hf Hf O Hf O O Hf O O O Hf O Hf O O O Hf Hf O O Hf O Hf O O O Hf O Hf O Zr O O Mg O Zr Zr Mg O O Mg O O O O O O Zr Mg O", "tags": "00101010110110110010100000011110010101010110100010100010111100111010101121212222121221211112112121121212221122221211212211212212212211211112121111111111111111111111", "positions_angstrom": [[5.346, 7.885, 5.724], [6.791, 5.822, 6.125], [8.605, 4.013, 12.301], [0.037, 2.566, 6.94], [8.064, 10.0, 10.642], [3.437, 4.273, 8.359], [6.425, 8.874, 12.654], [1.665, 0.792, 5.972], [2.817, 0.693, 12.787], [5.718, 0.484, 11.081], [1.586, 2.216, 6.734], [7.338, 5.038, 10.128], [3.792, 8.331, 9.836], [2.336, 8.826, 7.471], [8.431, 0.782, 9.701], [1.754, 2.523, 10.284], [7.77, 0.373, 6.573], [4.191, 5.452, 6.101], [1.875, 4.132, 16.097], [1.474, 7.513, 7.947], [7.35, 4.476, 15.447], [8.383, 5.905, 6.394], [7.542, 0.557, 8.168], [5.347, 9.317, 7.921], [9.937, 8.491, 6.184], [5.214, 8.133, 9.035], [2.143, 9.734, 6.109], [1.864, 5.332, 11.231], [3.837, 1.899, 12.406], [1.207, 7.059, 9.511], [1.061, 1.024, 10.524], [5.153, 6.782, 8.12], [8.458, 3.424, 8.26], [4.047, 7.731, 19.917], [2.932, 2.97, 9.174], [5.987, 3.192, 11.696], [5.375, 6.476, 6.523], [9.34, 5.739, 14.17], [8.534, 5.994, 8.019], [3.474, 9.881, 12.095], [9.028, 3.075, 6.762], [9.512, 5.48, 16.745], [9.881, 6.341, 11.671], [8.937, 9.77, 6.274], [10.113, 4.845, 9.67], [9.098, 7.178, 5.648], [3.725, 9.862, 5.668], [1.899, 6.135, 7.167], [10.097, 0.904, 9.771], [8.52, 4.809, 9.13], [6.605, 9.564, 11.216], [2.922, 4.879, 6.928], [5.168, 9.394, 6.292], [10.449, 7.977, 7.639], [7.591, 2.779, 12.069], [0.84, 8.941, 5.405], [6.293, 8.306, 10.185], [1.287, 0.932, 12.194], [8.006, 2.022, 10.692], [2.732, 6.29, 12.262], [6.382, 10.398, 5.859], [2.355, 1.893, 8.121], [2.777, 8.992, 10.91], [4.316, 2.452, 9.867], [8.423, 5.703, 15.534], [8.192, 1.866, 6.065], [4.979, 1.937, 11.247], [2.261, 3.598, 6.136], [1.823, 10.092, 10.134], [8.988, 4.465, 5.91], [0.495, 5.919, 10.502], [8.783, 5.604, 12.649], [3.973, 2.484, 23.17], [6.76, 0.776, 16.203], [2.684, 4.237, 23.54], [8.101, 9.53, 19.361], [1.307, 4.236, 22.07], [0.185, 9.486, 21.773], [7.965, 5.979, 21.579], [7.959, 9.481, 21.578], [9.132, 9.799, 17.527], [3.969, 9.484, 23.17], [6.784, 7.744, 20.003], [5.438, 5.985, 21.772], [5.124, 7.734, 23.591], [6.902, 4.222, 19.968], [2.711, 9.484, 21.587], [8.285, 2.623, 19.321], [6.837, 6.058, 18.011], [0.411, 4.245, 17.717], [1.466, 6.202, 17.758], [7.929, 7.733, 23.531], [6.793, 0.84, 19.765], [9.196, 7.729, 19.231], [1.306, 7.737, 22.071], [9.487, 4.478, 19.341], [2.678, 0.734, 23.541], [5.615, 1.052, 18.075], [3.871, 8.591, 17.607], [3.975, 5.984, 23.168], [9.292, 0.771, 19.574], [6.558, 4.236, 22.065], [6.927, 2.714, 17.761], [10.37, 7.737, 23.595], [5.125, 4.235, 23.592], [2.681, 7.737, 23.543], [4.522, 2.792, 18.516], [0.935, 0.94, 16.072], [9.218, 9.484, 23.162], [2.715, 5.988, 21.586], [0.187, 2.486, 21.774], [5.434, 9.486, 21.775], [1.978, 8.311, 15.432], [9.22, 2.485, 23.163], [3.757, 9.33, 15.78], [0.253, 0.723, 18.059], [5.121, 0.735, 23.594], [2.668, 2.103, 16.004], [7.928, 0.737, 23.527], [10.368, 0.735, 23.591], [5.44, 7.51, 18.468], [6.536, 9.32, 17.983], [7.931, 4.238, 23.54], [1.535, 0.718, 19.912], [6.551, 0.736, 22.062], [7.962, 2.493, 21.579], [2.824, 9.381, 19.422], [0.19, 5.987, 21.778], [10.372, 4.234, 23.593], [4.083, 0.475, 19.447], [1.304, 0.736, 22.069], [9.219, 5.983, 23.165], [2.167, 5.922, 13.738], [1.502, 7.712, 19.959], [6.554, 7.736, 22.061], [3.894, 0.606, 16.775], [2.721, 6.099, 19.46], [4.312, 6.859, 15.216], [1.336, 9.486, 18.033], [2.713, 2.482, 21.588], [8.161, 6.006, 19.491], [5.435, 2.486, 21.774], [2.937, 2.261, 19.547], [1.852, 4.217, 19.74], [2.475, 6.243, 15.615], [1.798, 2.334, 17.902], [7.518, 7.147, 15.419], [0.601, 9.796, 15.075], [4.633, 2.805, 15.447], [6.576, 2.617, 15.331], [7.737, 9.464, 15.962], [0.367, 7.82, 18.293], [9.209, 9.584, 14.817], [5.642, 9.048, 15.134], [5.746, 4.336, 18.301], [9.73, 2.567, 17.767], [7.218, 6.169, 12.723], [4.386, 6.211, 12.256], [2.788, 0.481, 14.396], [7.347, 2.068, 13.509], [2.198, 7.794, 11.851], [5.944, 7.367, 13.937], [5.964, 5.302, 11.378], [4.277, 5.726, 18.285]]}, "structure_after_r2SCAN": {"cell_angstrom": [10.5, 10.5, 29.0], "elements": "O O O O O O O O Si O Si O O O Si O Si O O Si O Si O O Si Si Si O O O Si O O O Si O Si O O O Si O O O O O O O O Si Si Si Si O Si O O O O Si O O Si O Si O Si O O O Si Si Hf O O Hf Hf O O O O Hf O O O O O Hf O Hf O O O O Hf O O Hf O Hf O Hf O O O O O O Hf O O O O Hf Hf Hf O Hf O O Hf O O O Hf O Hf O O O Hf Hf O O Hf O Hf O O O Hf O Hf O Zr O O Mg O Zr Zr Mg O O Mg O O O O O O Zr Mg O", "tags": "00101010110110110010100000011110010101010110100010100010111100111010101121212222121221211112112121121212221122221211212211212212212211211112121111111111111111111111", "positions_angstrom": [[5.346, 7.885, 5.724], [6.791, 5.822, 6.125], [8.68, 4.088, 12.215], [0.037, 2.566, 6.94], [8.141, 10.02, 10.579], [3.437, 4.273, 8.359], [6.548, 8.975, 12.592], [1.665, 0.792, 5.972], [2.877, 0.729, 12.642], [5.79, 0.524, 10.983], [1.586, 2.216, 6.734], [7.336, 5.032, 10.112], [3.785, 8.302, 9.798], [2.336, 8.826, 7.471], [8.47, 0.808, 9.643], [1.772, 2.54, 10.285], [7.77, 0.373, 6.573], [4.191, 5.452, 6.101], [1.951, 4.312, 15.914], [1.474, 7.513, 7.947], [7.343, 4.738, 15.308], [8.383, 5.905, 6.394], [7.542, 0.557, 8.168], [5.347, 9.317, 7.921], [9.937, 8.491, 6.184], [5.214, 8.133, 9.035], [2.143, 9.734, 6.109], [1.865, 5.344, 11.161], [3.886, 1.937, 12.286], [1.204, 7.086, 9.499], [1.08, 1.028, 10.457], [5.153, 6.782, 8.12], [8.458, 3.424, 8.26], [4.199, 7.92, 19.636], [2.932, 2.97, 9.174], [6.043, 3.22, 11.622], [5.375, 6.476, 6.523], [9.396, 5.841, 14.08], [8.534, 5.994, 8.019], [3.533, 9.903, 11.986], [9.028, 3.075, 6.762], [9.533, 5.725, 16.674], [9.892, 6.43, 11.595], [8.937, 9.77, 6.274], [10.114, 4.846, 9.654], [9.098, 7.178, 5.648], [3.725, 9.862, 5.668], [1.899, 6.135, 7.167], [10.135, 0.927, 9.689], [8.52, 4.809, 9.13], [6.677, 9.615, 11.138], [2.922, 4.879, 6.928], [5.168, 9.394, 6.292], [10.449, 7.977, 7.639], [7.666, 2.854, 11.969], [0.84, 8.941, 5.405], [6.311, 8.336, 10.159], [1.322, 0.918, 12.125], [8.073, 2.062, 10.62], [2.75, 6.318, 12.164], [6.382, 10.398, 5.859], [2.355, 1.893, 8.121], [2.78, 8.999, 10.847], [4.35, 2.454, 9.789], [8.472, 5.909, 15.437], [8.192, 1.866, 6.065], [5.051, 1.968, 11.152], [2.261, 3.598, 6.136], [1.836, 10.098, 10.062], [8.988, 4.465, 5.91], [0.494, 5.939, 10.462], [8.814, 5.678, 12.573], [4.131, 2.694, 22.849], [6.812, 0.963, 15.948], [2.842, 4.447, 23.219], [8.232, 9.722, 19.054], [1.465, 4.446, 21.749], [0.343, 9.696, 21.452], [8.123, 6.189, 21.258], [8.117, 9.691, 21.258], [9.238, 10.007, 17.224], [4.127, 9.694, 22.85], [6.937, 7.935, 19.685], [5.596, 6.195, 21.451], [5.282, 7.944, 23.27], [7.018, 4.433, 19.639], [2.869, 9.694, 21.266], [8.39, 2.818, 19.029], [6.943, 6.266, 17.714], [0.548, 4.408, 17.535], [1.56, 6.407, 17.491], [8.087, 7.943, 23.21], [6.928, 1.064, 19.46], [9.341, 7.938, 18.934], [1.464, 7.947, 21.751], [9.624, 4.632, 19.148], [2.836, 0.944, 23.221], [5.715, 1.246, 17.796], [3.968, 8.809, 17.374], [4.133, 6.194, 22.847], [9.419, 0.968, 19.283], [6.716, 4.445, 21.744], [7.032, 2.914, 17.444], [10.528, 7.947, 23.274], [5.283, 4.444, 23.272], [2.839, 7.947, 23.222], [4.623, 3.01, 18.194], [0.996, 1.162, 15.781], [9.376, 9.694, 22.842], [2.873, 6.198, 21.266], [0.345, 2.696, 21.453], [5.592, 9.696, 21.454], [2.064, 8.45, 15.22], [9.378, 2.695, 22.842], [3.82, 9.514, 15.54], [0.355, 0.926, 17.765], [5.279, 0.945, 23.274], [2.758, 2.289, 15.761], [8.086, 0.947, 23.207], [10.526, 0.945, 23.271], [5.571, 7.726, 18.173], [6.646, 9.53, 17.711], [8.089, 4.447, 23.22], [1.675, 0.914, 19.612], [6.709, 0.946, 21.742], [8.12, 2.703, 21.259], [2.953, 9.597, 19.112], [0.348, 6.197, 21.458], [10.53, 4.443, 23.273], [4.219, 0.688, 19.18], [1.462, 0.946, 21.749], [9.377, 6.193, 22.845], [2.216, 5.95, 13.641], [1.644, 7.936, 19.634], [6.712, 7.946, 21.741], [3.955, 0.797, 16.551], [2.859, 6.326, 19.155], [4.422, 6.997, 15.032], [1.456, 9.709, 17.718], [2.871, 2.692, 21.267], [8.317, 6.2, 19.152], [5.593, 2.696, 21.453], [3.07, 2.453, 19.247], [1.978, 4.428, 19.414], [2.586, 6.391, 15.477], [1.881, 2.516, 17.642], [7.641, 7.381, 15.265], [0.691, 9.987, 14.794], [4.706, 2.99, 15.189], [6.651, 2.833, 15.147], [7.826, 9.686, 15.666], [0.491, 8.041, 17.962], [9.295, 9.796, 14.517], [5.706, 9.202, 14.976], [5.857, 4.556, 17.961], [9.822, 2.783, 17.479], [7.245, 6.218, 12.64], [4.384, 6.24, 12.093], [2.874, 0.556, 14.245], [7.47, 2.149, 13.406], [2.194, 7.831, 11.808], [6.042, 7.472, 13.844], [5.95, 5.336, 11.325], [4.361, 5.95, 17.916]]}, "run_times": ["melt and quench of 2 cells with the learned potential PET-MAD, 64 runs (164 atoms): 2,145 to 4,724 s each on 4 vCPUs (AMD EPYC, Intel Xeon).", "r²SCAN relaxation, 127 runs (164 atoms): 98 to 1,416 s each on 16 vCPUs (AMD EPYC, Intel Xeon).", "HSE06 single point, 4 runs (164 atoms): 370 to 740 s each on 16 vCPUs (AMD EPYC, Intel Xeon)."]}